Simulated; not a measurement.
{"formula": "Zr5PdIn4", "space_group": "P4/mmm", "property": "electric field gradients and quadrupole couplings", "method": {"name": "r²SCAN", "program": "our DFT code", "known_error": "In our tests on 74 crystals, 83 quadrupole couplings of various elements lay typically 10% from the measured ones, and within 25% four times in five, though small ones can be far off."}, "notes": ["The gradients are for atoms at rest. Vzz is the tensor's principal value of largest size. A coupling is the size of eQVzz/h, for the isotope's tabulated quadrupole moment Q (Stone, IAEA, INDC(NDS)-0833, 2021). A site's number counts its element's sites in the structure's order.", "Spin–orbit coupling is left out, which can move the gradients at and beside In. In our tests it moved some heavy elements' by next to nothing, and Bi's in Bi₂Se₃ by over half.", "The gradient at Pd is what is left of large parts that cancel. In our repeats of gradients over 0.3 × 10²¹ V/m² that passed our other checks, our DFT code's and VASP's sizes differed by over a quarter at 3 of 36 sites of Pd and 12 of 55 of Pt."], "caution": "Some of these results are doubtful; see the notes after them.", "structure": {"cell": {"a": 3.138, "c": 21.52}, "sites": [["Zr", "1a", 0, 0, 0], ["Zr", "2g", 0, 0, 0.2071], ["Zr", "2g", 0, 0, 0.4132], ["Pd", "1d", 0.5, 0.5, 0.5], ["In", "2h", 0.5, 0.5, 0.1035], ["In", "2h", 0.5, 0.5, 0.3102]], "relaxed_in": "r²SCAN", "starting_structure": "a calculated one from the Alexandria database"}, "values": {"sites": {"Zr1": {"Vzz_1e21_V_per_m2": 5.12, "asymmetry": 0.0, "isotope": "91Zr", "quadrupole_coupling_size_MHz": 21.8, "highest_NQR_line_MHz": 6.54}, "Zr2": {"Vzz_1e21_V_per_m2": 4.99, "asymmetry": 0.0, "isotope": "91Zr", "quadrupole_coupling_size_MHz": 21.2, "highest_NQR_line_MHz": 6.37}, "Zr3": {"Vzz_1e21_V_per_m2": 1.45, "asymmetry": 0.0, "isotope": "91Zr", "quadrupole_coupling_size_MHz": 6.19, "highest_NQR_line_MHz": 1.86}, "Pd": {"Vzz_1e21_V_per_m2": -1.09, "asymmetry": 0.0, "isotope": "105Pd", "quadrupole_coupling_size_MHz": 17.3, "highest_NQR_line_MHz": 5.2}, "In1": {"Vzz_1e21_V_per_m2": -14.9, "asymmetry": 0.0, "Vzz_axis": "along c", "isotope": "115In", "quadrupole_coupling_size_MHz": 279, "highest_NQR_line_MHz": 46.5}, "In2": {"Vzz_1e21_V_per_m2": -13.4, "asymmetry": 0.0, "Vzz_axis": "along c", "isotope": "115In", "quadrupole_coupling_size_MHz": 250, "highest_NQR_line_MHz": 41.6}}}, "ground_state": {"method": "r²SCAN", "program": "our DFT code", "energy_above_hull_meV_per_atom": 30, "magnetic_order": "none"}, "notes_on_the_results": {"notes": ["By Löwdin's projections, In1's p orbital along the axis of Vzz holds 0.96 electrons, and the two across it 0.72 each on average; In2's p orbital along the axis of Vzz holds 0.96 electrons, and the two across it 0.73 each on average. These counts move charge from anions to cations, so they compare only between sites with like neighbours, and to about 0.03 electron. In our tests such counts followed large changes of a gradient, but not always those of about 10%.", "At Zr1, Zr2, Zr3 and Pd, a coarser mesh of k-points may change the gradient by up to a quarter, or by 0.04 × 10²¹ V/m² where it is small."]}, "run_times": {"this_property": ["Our DFT code, r²SCAN single point with electric field gradients, 2 runs (10 atoms): 10 s (900 k-points) and 18 s (2,028 k-points) on 16 vCPUs (AMD EPYC).", "Our DFT code, r²SCAN single point (10 atoms, 484 k-points): 27 s on 4 vCPUs (AMD EPYC).", "Together these used 9.3 vCPU-minutes."]}}